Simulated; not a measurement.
{"formula": "TlCu2MnCl8", "space_group": "P-1", "property": "relaxed structure and formation energy", "method": {"name": "r²SCAN+U+rVV10 (U = 1.7 eV on Mn)", "program": "our DFT code", "known_error": "On oxides and halides with a U in our tests, it missed measured formation enthalpies by 0.03 eV per atom and volumes by 2% on average. Its competing phases and elements may have used any of our builds. Put on one zero, their energies agreed within 0.13 meV per atom in nine of ten, but about one magnetic run in fifty ended in another state."}, "notes": ["A learned potential took the relaxation's first steps, and DFT finished it. No distortion of lower symmetry was looked for, except any that an order of spins or orbitals brings, so the crystal may be unstable against one.", "The values with spin–orbit coupling rest on a further run, with no atom moved and the spins started along c. All the others leave it out. In our tests on six compounds, our DFT code and VASP differed by 0.01 eV per atom on average in the coupling's effect on the formation energy.", "The hull is built from a list of measured and predicted phases of these elements, in the same method. Most of those were relaxed by a learned potential and then loosely by DFT, which in a few left the potential's cell as it was.", "The energies of the metals with a U, and of O₂, F₂ and Cl₂, each have a shift that is fitted to measured formation enthalpies.", "A label such as Cl1 counts that element's sites, in the structure's order.", "The formation energy is relative to hcp Tl, fcc Cu, Mn's fitted energy and Cl₂'s fitted energy.", "Our list of phases has no other structure of this formula, so none was compared.", "r²SCAN binds monovalent Cu in halides too weakly against divalent Cu and the metal, by 0.3 to 0.5 eV for each Cu atom in our tests against measurement. So it makes the real CuCl, CuBr and CuI unstable, and halides with less Cu too stable.", "Its gap is called direct or indirect in the zone of the magnetic cell, which is twice as large as the crystal's primitive cell and folds its bands.", "r²SCAN+U+rVV10 can choose the wrong magnetic order, or give one to a crystal that really has none."], "caution": "Some of these results are doubtful; see the notes after them.", "structure": {"cell": {"a": 5.795, "b": 6.274, "c": 8.512, "alpha": 72.37, "beta": 77.05, "gamma": 85.3}, "sites": [["Tl", "1a", 0, 0, 0], ["Cu", "2i", 0.5465, 0.5028, 0.7963], ["Mn", "1g", 0, 0.5, 0.5], ["Cl", "2i", 0.1337, 0.5148, 0.7667], ["Cl", "2i", 0.2688, 0.7676, 0.3278], ["Cl", "2i", 0.2916, 0.2377, 0.4541], ["Cl", "2i", 0.4805, 0.2409, 0.056]], "relaxed_in": "r²SCAN+U+rVV10 (U = 1.7 eV on Mn)", "before_relaxation": {"source": "a calculated one from the Alexandria database", "space_group": "P-1", "cell": {"a": 6.058, "b": 6.863, "c": 8.405, "alpha": 70.88, "beta": 82.41, "gamma": 85.52}, "sites": [["Tl", "1a", 0, 0, 0], ["Cu", "2i", 0.4941, 0.5158, 0.8123], ["Mn", "1g", 0, 0.5, 0.5], ["Cl", "2i", 0.1237, 0.4857, 0.7561], ["Cl", "2i", 0.1655, 0.8015, 0.3688], ["Cl", "2i", 0.3205, 0.316, 0.4385], ["Cl", "2i", 0.4992, 0.2408, 0.0474]]}}, "values": {"formation_energy_eV_per_atom": -0.941, "energy_above_hull_meV_per_atom": 79, "band_gap_eV": 0.39, "gap_is_direct": false, "least_direct_gap_eV": 0.47, "density_g_per_cm3": 3.87, "volume_Å3_per_atom": 23.95, "magnetic_order": "antiferromagnetic", "kind_of_order_is_decided_in_this_method": true, "net_moment_μB_per_formula_unit": 0.0, "formation_energy_with_spin_orbit_eV_per_atom": -0.925, "band_gap_with_spin_orbit_eV": 0.39, "dimensions_of_bonding": 3, "is_polar": false, "nearest_neighbours_Å": {"Cu–Cl": 2.29, "Mn–Cl": 2.3, "Tl–Cl": 3.26}, "neighbours": {"Tl": "8 Cl at 3.26 to 3.46 Å [2 more Cl at 4.05 Å]", "Cu": "5 Cl at 2.29 to 2.45 Å [CuCl₅ square pyramid]", "Mn": "6 Cl (2 at 2.30, 2 at 2.31 and 2 at 2.59 Å) [MnCl₆ octahedron, uneven bonds, angles 87 to 93°]", "Cl1": "1 Cu at 2.45 Å, 1 Mn at 2.59 Å (Cu–Cl–Mn 125°) and 1 Tl at 3.29 Å", "Cl2": "1 Mn at 2.30 Å, 1 Cu at 2.33 Å (Mn–Cl–Cu 88°) and 1 Tl at 3.38 Å", "Cl3": "1 Cu at 2.31 Å and 1 Mn at 2.31 Å (Cu–Cl–Mn 88°)", "Cl4": "2 Cu at 2.29 and 2.30 Å (95° apart) and 2 Tl at 3.26 and 3.46 Å"}, "shortest_distances_of_other_pairs_Å": {"Cu–Mn": 3.21, "Cu–Cu": 3.38}, "lowest_mixture_of_other_formulas": [{"formula": "CuCl2", "space_group": "C2/m", "share_of_atoms": 0.5, "formation_energy_eV_per_atom": -0.73, "structure_is_from": "the Materials Project"}, {"formula": "TlMnCl3", "space_group": "Pnma", "share_of_atoms": 0.208, "formation_energy_eV_per_atom": -1.48, "structure_is_from": "the Materials Project"}, {"formula": "TlCl3", "space_group": "C2/m", "share_of_atoms": 0.167, "formation_energy_eV_per_atom": -0.855, "structure_is_from": "the Materials Project"}, {"formula": "MnCl2", "space_group": "R-3m", "share_of_atoms": 0.125, "formation_energy_eV_per_atom": -1.635, "structure_is_from": "the Materials Project"}], "energy_above_that_mixture_meV_per_atom": 79}, "notes_on_the_results": {"notes": ["The crystal's relaxation moved far from the starting structure.", "Through its 8 Cl, Tl shares edges with 2 Tl, 4 Cu and 2 Mn, and corners with 4 Cu. Through its 5 Cl, Cu shares edges with 2 Tl, 1 Cu and 1 Mn, and corners with 2 Tl and 1 Mn. Through its 6 Cl, Mn shares edges with 2 Tl and 2 Cu, and corners with 2 Cu.", "Occupations of the d shells' natural orbitals, out of 1 for each spin, with U = 1.7 eV on Mn: Mn, majority 1.00 × 3, 0.99, 0.61 and minority 0.24, 0.16, 0.06, 0.05 × 2.", "The electrons with a U may settle in several states, and this is the lowest that a search found in this cell.", "Spin–orbit coupling changes the gap by at most a third, and on average narrows the direct gaps by under a third of the least one, so the bands are taken not to be inverted by it.", "The crystal has moments on Cu, which has no U, and in our tests on such compounds the gap in r²SCAN+U+rVV10 was typically a third of HSE06's."]}, "run_times": {"relaxation_and_ground_state": ["The learned potential PET-OMat, first guess at the structure, which DFT may not use (12 atoms): 7 s on 4 vCPUs (AMD EPYC).", "Our DFT code, r²SCAN+U+rVV10 single point, 35 runs (spin-polarised): from 5 s (12 atoms, 36 k-points) to 42 s (24 atoms, 48 k-points, light settings) on 16 vCPUs, summing to 12 min.", "Our DFT code, r²SCAN+U+rVV10 search for the lowest filling of the orbitals (12 atoms, 12 k-points, spin-polarised, light settings): 90 s on 4 vCPUs (Intel Xeon).", "Our DFT code, r²SCAN+U+rVV10 search for the lowest filling of the orbitals (24 atoms, 8 k-points, spin-polarised, light settings): 23 s on 16 vCPUs (Intel Xeon).", "Our DFT code, r²SCAN+U+rVV10 relaxation, 5 runs (spin-polarised): from 25 s (12 atoms, 72 k-points, 2 steps) to 3.0 min (24 atoms, 80 k-points, 5 steps) on 16 vCPUs (Intel Xeon), summing to 5.8 min.", "Our DFT code, r²SCAN+U+rVV10 single point with band energies, 3 runs (24 atoms, spin-polarised): from 28 s (3×3×3 k-mesh, bands at 14 k-points) to 2.5 min (80 k-points, bands at 155 k-points) on 16 vCPUs (Intel Xeon), summing to 4.2 min.", "Our DFT code, r²SCAN+U+rVV10+SOC single point with band energies, 2 runs (24 atoms, 3×3×3 k-mesh): 76 s (bands at 14 k-points) and 1.7 min (with a search for the band edges over many further k-points) on 16 vCPUs (Intel Xeon).", "Together these used 6.8 vCPU-hours."]}}